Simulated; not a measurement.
{"formula": "Ba3B6O11(OH)2", "space_group": "Pc", "property": "piezoelectric response", "method": {"name": "r²SCAN, from the Berry phases and stresses of strained cells, the Born charges and the vibrations at Γ, at 0 K", "program": "dft", "known_error": "In our tests of r²SCAN on three crystals like wurtzite, d₃₃ was 2 to 20% from the measured one, and a soft crystal's coefficients, or those whose electrons' and atoms' parts largely cancel, can be much further off."}, "notes": ["The H nuclei's zero-point motion is left out, and can change the response greatly where a hydrogen bond is short or a group of atoms turns easily.", "The coefficients are the independent ones of one domain, in Voigt's notation, with x along a and y in the plane of a and b. e is for a held strain, and d for a free crystal. Both change sign in the inverted crystal.", "The remaining notes are on the crystal's structure and ground state.", "The gap in r²SCAN is typically 20 to 30% too narrow, by our tests."], "structure": {"cell": {"a": 6.97, "b": 7.031, "c": 11.327, "beta": 90.2}, "sites": [["Ba", "2a", 0, 0.1451, 0], ["Ba", "2a", 0.2991, 0.2489, 0.673], ["Ba", "2a", 0.6217, 0.2318, 0.2899], ["H", "2a", 0.6217, 0.0653, 0.5855], ["H", "2a", 0.8641, 0.3762, 0.8223], ["B", "2a", 0.1699, 0.2573, 0.2894], ["B", "2a", 0.3118, 0.4958, 0.9304], ["B", "2a", 0.4893, 0.185, 0.9715], ["B", "2a", 0.6519, 0.4942, 0.0293], ["B", "2a", 0.8049, 0.2598, 0.6633], ["B", "2a", 0.9773, 0.3542, 0.4713], ["O", "2a", 0.0181, 0.2283, 0.3667], ["O", "2a", 0.1398, 0.4782, 0.5], ["O", "2a", 0.2106, 0.1375, 0.2011], ["O", "2a", 0.2852, 0.4189, 0.3098], ["O", "2a", 0.346, 0.2884, 0.9129], ["O", "2a", 0.4758, 0.4167, 0.4868], ["O", "2a", 0.494, 0.0041, 0.4645], ["O", "2a", 0.6261, 0.2838, 0.0374], ["O", "2a", 0.6713, 0.0932, 0.6664], ["O", "2a", 0.702, 0.4391, 0.6474], ["O", "2a", 0.8082, 0.4692, 0.4442], ["O", "2a", 0.9079, 0.2651, 0.7778], ["O", "2a", 0.9426, 0.2223, 0.5685]], "relaxed_in": "r²SCAN", "starting_structure": "a measured one from the Crystallography Open Database"}, "values": {"largest_longitudinal_e_C_per_m2": 0.29, "largest_longitudinal_d_pC_per_N": 2.7, "largest_shear_d_pC_per_N": 6.4, "size_of_hydrostatic_d_pC_per_N": 2.0, "largest_longitudinal_g_mV_m_per_N": 33.0, "largest_thickness_coupling_k2_percent": 0.6, "largest_shear_thickness_coupling_k2_percent": 1.5, "largest_clamped_film_e31f_C_per_m2": 0.23, "largest_harvesting_figure_GPa": 0.59, "e_C_per_m2": {"e11": -0.07, "e12": -0.18, "e13": -0.01, "e15": 0.23, "e24": 0.07, "e26": 0.0, "e31": 0.14, "e32": 0.16, "e33": 0.07, "e35": -0.01}, "d_pC_per_N": {"d11": 0.0, "d12": -2.0, "d13": 0.6, "d15": 6.4, "d24": 2.5, "d26": -1.1, "d31": 0.5, "d32": 1.0, "d33": -0.1, "d35": -0.5}, "elastic_constants_GPa": {"C11": 196, "C12": 52.9, "C13": 53.0, "C22": 136, "C23": 49.4, "C33": 108, "C44": 33.5, "C55": 38.1, "C66": 33.0, "C15": 0.2, "C25": 10.2, "C35": 5.1, "C46": 14.5}}, "ground_state": {"method": "r²SCAN", "program": "dft", "energy_above_hull_meV_per_atom": 0, "magnetic_order": "none"}, "notes_on_the_results": {"notes": ["The longitudinal e is largest in size along (x, y, z) = (−0.82, 0.00, 0.57), at +0.29 C/m². Of that, −0.03 comes from the electrons with the atoms held, and +0.32 from the atoms' shifts.", "A plate's most nearly longitudinal thickness vibration has a coupling k² of up to 0.6%, with the plate's normal along (x, y, z) = (−0.70, 0.00, 0.71). Along it, the static permittivity with the cell held is 9.2, and the stiffness against stretching is 134 GPa. A shear thickness vibration's k² is up to 1.5%, with the normal along a. Its motion is along (x, y, z) = (0.00, 0.00, 1.00), with an e of 0.23 C/m² in size and a stiffness at zero field of 38.1 GPa. The static permittivity along that normal is 9.9.", "In a film that its substrate holds in the plane, the transverse coefficient e₃₁,f, which is the charge on its faces for a stretch in the plane, is up to 0.23 C/m² in size, with the film's normal along (x, y, z) = (0.99, 0.00, 0.12). With that normal, e₃₁,f is −0.23 C/m² for a stretch along (x, y, z) = (0.00, 1.00, 0.00), against −0.08 for one across that. Of the −0.23, +0.02 comes from the electrons with the atoms held, and −0.25 from the atoms' shifts, to which the vibration at 127 cm⁻¹ (47% Ba and 47% O, by kinetic energy) gives −0.18. The harvesting figure e₃₁,f²/ε is up to 0.59 GPa, with the normal along (x, y, z) = (0.99, 0.00, 0.14), where the film's relative permittivity is 9.9.", "In size, the largest longitudinal d is 2.7 pC/N, along (x, y, z) = (0.82, 0.00, 0.57). The largest voltage coefficient g of a plate with electrodes on its faces, which is d over the free crystal's permittivity, both along its normal, is 33.0 mV m/N, along (x, y, z) = (0.80, 0.00, 0.61). The largest shear coefficient of any cut is 6.4 pC/N in size, with the field along a, and the shear in a plane that contains the field. The hydrostatic coefficient, which is the polarisation that an equal pressure on all sides gives, is 2.0 pC/N in size."]}, "run_times": {"this_property": ["r²SCAN DFPT Γ-point phonons, permittivity and Born charges with their ground state (48 atoms, 18 k-points, further k-points of its own for the field's response): 3.6 min on 16 vCPUs (Intel Xeon).", "r²SCAN single point with Berry-phase polarisation, 9 runs (48 atoms, 48 k-points): 14 to 32 s each on 16 vCPUs, summing to 2.9 min.", "Together these used 1.8 vCPU-hours."]}}